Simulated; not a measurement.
{"formula": "SrPuO2(TeO3)2", "space_group": "C2/m", "property": "Bader charges", "method": {"name": "r²SCAN+rVV10, with Bader's analysis of the density", "program": "our DFT code", "known_error": "In our tests on over 100 crystals, our DFT code's and VASP's mean charges of an element differed by 0.01 e in the median, and by about 0.3 e at most, in perchlorates, where our DFT code's match a calculation with all the electrons."}, "notes": ["Sites are numbered by element in the order of the structure's list, and are given only where an element's atoms differ by 0.05 e or more.", "A Bader charge is not an oxidation state: in a salt it's usually smaller, and in an alloy it also counts how the atoms share the space.", "Our own script averages the atoms' charges, and gives any maximum of the density on a bond between two like atoms of a non-metal or metalloid to those atoms.", "The values leave out spin–orbit coupling.", "The remaining notes are on the crystal's structure and ground state.", "A partly filled 5f shell has several states in r²SCAN, and a calculation can end in one that is up to 0.1 eV per atom above the lowest, with another gap and another ranking of the magnetic orders.", "r²SCAN puts the filled 5f levels of plutonium too high and the empty ones too low, so the real gap may be much wider than r²SCAN's, as it was by 1.5 to 2 eV in our tests of three dioxides.", "With spin–orbit coupling a gap in r²SCAN+rVV10 is usually too narrow, so it needn't be nearer the real one than the gap without.", "r²SCAN+rVV10 can choose the wrong magnetic order, or give one to a crystal that really has none."], "caution": "The crystal's structure or ground state is in some doubt; see the notes after the results.", "values": {"mean_charges_e": {"Sr": 1.69, "Pu": 2.74, "Te": 2.37, "O": -1.14}, "charges_of_unlike_sites_e": {"O1": -1.25, "O2": -0.87, "O3": -1.23}, "mean_basin_volumes_Å3": {"Sr": 17.2, "Pu": 14.2, "Te": 18.6, "O": 15.3}}, "structure": {"cell": {"a": 13.19, "b": 5.745, "c": 5.389, "beta": 110.64}, "sites": [["Sr", "2a", 0, 0, 0], ["Pu", "2d", 0, 0.5, 0.5], ["Te", "4i", 0.2101, 0, 0.7215], ["O", "4i", 0.1768, 0, 0.3606], ["O", "4i", 0.4303, 0, 0.7284], ["O", "8j", 0.1102, 0.2283, 0.7536]], "relaxed_in": "r²SCAN+rVV10", "starting_structure": "a calculated one from the Alexandria database"}, "ground_state": {"method": "r²SCAN+rVV10", "program": "our DFT code", "energy_above_hull_meV_per_atom": 106, "magnetic_order": "ferromagnetic", "kind_of_order_is_decided_in_this_method": false}, "notes_on_the_results": {"notes": ["The remaining notes are on the crystal's structure and ground state.", "The ground state's moments on plutonium are the spins alone, without the orbital moments that spin–orbit coupling brings. The real moments on plutonium, and their order, may be quite different, or they may vanish.", "The magnetic order is undecided, since the lowest states are too close to rank with confidence."]}, "run_times": {"this_property": ["Our DFT code, r²SCAN+rVV10 single point with Bader charges (12 atoms, 240 k-points, spin-polarised): 54 s on 16 vCPUs (Intel Xeon)."]}}